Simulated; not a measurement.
{"formula": "HfSi2", "space_group": "Cmcm", "property": "surface energy and work function", "of": {"face": "(0 0 1)", "termination": "HfSi2, with HfSi2 at 1.82 Å beneath it as cut"}, "method": {"name": "r²SCAN on a slab", "program": "dft", "known_error": "In our r²SCAN tests, work functions were 0.2 eV too low on average and up to 0.7 (37 faces of 16 crystals), and five elements' mean surface energies within 21% of measurement; compounds' are untested."}, "notes": ["The surface stress is rough: in our test on one face of a metal, it went from 0.8 to 1.9 N/m with the mesh and the thickness.", "The cut breaks 22.5 Hf–Si (2.69 to 2.79 Å), 11.2 Si–Si (2.39 to 2.58 Å) and 3.7 Hf–Hf (3.59 Å) bonds per nm², for the two new faces together.", "The slab is bare and stoichiometric. A learned potential (PET-OMat) chose its cut and starting positions, from which r²SCAN relaxed it. A reconstruction may have been missed, and no other thickness was tried.", "The values leave out spin–orbit coupling."], "structure": {"cell": {"a": 3.652, "b": 14.605, "c": 3.643}, "sites": [["Hf", "4c", 0, 0.1058, 0.25], ["Si", "4c", 0, 0.4469, 0.25], ["Si", "4c", 0, 0.7498, 0.25]], "relaxed_in": "r²SCAN", "starting_structure": "a measured one from the Crystallography Open Database", "slab": {"atoms": 24, "thickness_A": 14.6, "surface_cell": {"a": 3.65, "b": 7.53, "gamma": 76.0}}}, "values": {"surface_energy_J_per_m2": 1.51, "work_function_eV": 4.37, "tensile_surface_stress_averaged_over_directions_N_per_m": 2.0, "outer_atoms_move_out_from_slab_middle_A": {"Hf": -0.1, "Si": {"least": -0.07, "greatest": 0.14}}}, "measured": ["Measured on HfSi2 (Cmcm): work function 4.51 eV (298 K)."], "ground_state": {"method": "r²SCAN", "program": "dft", "energy_above_hull_meV_per_atom": 10, "magnetic_order": "none"}, "notes_on_the_results": {"notes": ["Another cut of this face gives 1.57 J/m²."]}, "run_times": {"this_property": ["The learned potential PET-OMat, screening and relaxations of candidate slabs, 3 runs (at most 112 atoms): from 29 s (1 face) to 83 s (13 faces) on 16 vCPUs, summing to 2.8 min.", "r²SCAN relaxation in a fixed cell, 4 runs (cell with vacuum): from 30 s (12 atoms, 100 k-points, 3 steps) to 15 min (48 atoms, 30 k-points, 7 steps) on 16 vCPUs, summing to 22 min.", "r²SCAN single point, 6 runs: from 16 s (6 atoms, 2,160 k-points) to 1.9 min (48 atoms, 60 k-points, cell with vacuum) on 16 vCPUs, summing to 5.4 min.", "r²SCAN single point, 2 runs: 22 s (6 atoms, 2,025 k-points) and 24 s (12 atoms, 225 k-points, cell with vacuum) on 4 vCPUs (AMD EPYC).", "Together these used 8.0 vCPU-hours.", "These runs were for 4 cuts of its faces together."]}}